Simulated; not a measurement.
{"formula": "HgZnSe2", "space_group": "Cm", "property": "piezoelectric response", "method": {"name": "r²SCAN+rVV10, from the Berry phases and stresses of strained cells, the Born charges and the vibrations at Γ, at 0 K, with the response to a field in r²SCAN", "program": "dft", "known_error": "In our tests of r²SCAN on three crystals like wurtzite, d₃₃ was 2 to 20% from the measured one, and a soft crystal's coefficients, or those whose electrons' and atoms' parts largely cancel, can be much further off."}, "notes": ["The coefficients are the independent ones of one domain, in Voigt's notation, with x along a and y in the plane of a and b. e is for a held strain, and d for a free crystal.", "The values leave out spin–orbit coupling."], "caution": "Some of these results are doubtful; see the notes after them.", "structure": {"cell": {"a": 13.765, "b": 4.132, "c": 7.256, "beta": 99.46}, "sites": [["Hg", "2a", 0, 0, 0], ["Hg", "2a", 0.2434, 0, 0.7274], ["Zn", "2a", 0.4919, 0, 0.4795], ["Zn", "2a", 0.7481, 0, 0.2386], ["Se", "2a", 0.1958, 0, 0.0671], ["Se", "2a", 0.4384, 0, 0.7828], ["Se", "2a", 0.6714, 0, 0.5196], ["Se", "2a", 0.9282, 0, 0.3168]], "relaxed_in": "r²SCAN+rVV10", "starting_structure": "a calculated one from the Alexandria database"}, "values": {"largest_longitudinal_e_C_per_m2": 0.33, "largest_longitudinal_d_pC_per_N": 5.9, "largest_shear_d_pC_per_N": 11.1, "size_of_hydrostatic_d_pC_per_N": 0.5, "largest_longitudinal_g_mV_m_per_N": 42.8, "largest_thickness_coupling_k2_percent": 0.8, "largest_shear_thickness_coupling_k2_percent": 2.4, "largest_clamped_film_e31f_C_per_m2": 0.36, "largest_harvesting_figure_GPa": 1.0, "e_C_per_m2": {"e11": 0.3, "e12": -0.14, "e13": -0.18, "e15": 0.13, "e24": -0.26, "e26": -0.13, "e31": 0.05, "e32": -0.22, "e33": 0.12, "e35": -0.19}, "d_pC_per_N": {"d11": 5.2, "d12": -2.7, "d13": -2.7, "d15": 5.6, "d24": -9.2, "d26": -4.8, "d31": 1.0, "d32": -3.7, "d33": 2.2, "d35": -7.0}, "elastic_constants_GPa": {"C11": 97.3, "C12": 37.6, "C13": 45.9, "C22": 88.7, "C23": 49.8, "C33": 88.5, "C44": 24.7, "C55": 20.6, "C66": 14.2, "C15": 2.1, "C25": 6.1, "C35": -9.1, "C46": 6.4}}, "ground_state": {"method": "r²SCAN+rVV10", "program": "dft", "energy_above_hull_meV_per_atom": 23, "magnetic_order": "none"}, "notes_on_the_results": {"notes": ["The longitudinal e is largest in size along (x, y, z) = (0.27, 0.81, 0.52), at −0.33 C/m². Of that, +1.00 comes from the electrons with the atoms held, and −1.33 from the atoms' shifts.", "A plate's most nearly longitudinal thickness vibration has a coupling k² of up to 0.8%, with the plate's normal along (x, y, z) = (0.99, 0.00, 0.16). Along it, the static permittivity with the cell held is 15.6, and the stiffness against stretching is 98 GPa. A shear thickness vibration's k² is up to 2.4%, with the normal along (x, y, z) = (−0.90, 0.00, 0.43). Its motion is along (x, y, z) = (0.43, 0.00, 0.90), with an e of 0.31 C/m² in size and a stiffness at zero field of 27.8 GPa. The static permittivity along that normal is 15.9.", "In a film that its substrate holds in the plane, the transverse coefficient e₃₁,f, which is the charge on its faces for a stretch in the plane, is up to 0.36 C/m² in size, with the film's normal along (x, y, z) = (−0.48, 0.00, 0.88). With that normal, e₃₁,f is −0.36 C/m² for a stretch along (x, y, z) = (0.88, 0.00, 0.48), against −0.26 for one across that. Of the −0.36, +0.89 comes from the electrons with the atoms held, and −1.25 from the atoms' shifts. The harvesting figure e₃₁,f²/ε is up to 1.0 GPa, with the normal along (x, y, z) = (−0.48, 0.00, 0.88), where the film's relative permittivity is 15.2.", "In size, the largest longitudinal d is 5.9 pC/N, along (x, y, z) = (−0.51, 0.00, 0.86). The largest voltage coefficient g of a plate with electrodes on its faces, which is d over the free crystal's permittivity, both along its normal, is 42.8 mV m/N, along (x, y, z) = (−0.49, 0.00, 0.87). The largest shear coefficient of any cut is 11.1 pC/N in size, with the field along (x, y, z) = (−0.92, 0.00, 0.40), and the shear in a plane that contains the field. The hydrostatic coefficient, which is the polarisation that an equal pressure on all sides gives, is 0.5 pC/N in size.", "The electrons' and the atoms' parts largely cancel, so e and the figures that follow from it are rough.", "The lowest vibration at Γ, at 17 cm⁻¹, is too near zero to tell whether the crystal would distort.", "The remaining notes are on the crystal's structure and ground state.", "Another structure of this formula, one from Alexandria in space group I-42d, lies 6 meV per atom below the crystal.", "In r²SCAN+rVV10, a gap as narrow as this crystal's is often half the real one, or less."]}, "run_times": {"this_property": ["r²SCAN+rVV10 finite-difference Γ-point phonons with their ground state (8 atoms, 200 k-points): 5.2 min on 16 vCPUs (AMD EPYC).", "r²SCAN DFPT permittivity and Born charges with their ground state (8 atoms, 200 k-points, further k-points of its own for the field's response): 1.8 min on 16 vCPUs (AMD EPYC).", "r²SCAN+rVV10 single point with Berry-phase polarisation, 9 runs (8 atoms, 847 k-points): 87 s to 2.8 min each on 16 vCPUs (AMD EPYC), summing to 19 min.", "Together these used 7.0 vCPU-hours."]}}